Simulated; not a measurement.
{"fragment": "AlH2I", "formula": "AlH2I", "face": "Al₃Ti(110)", "about": "Part of a network of reactions for the thermal atomic layer deposition of Al3Ti on itself. The slab was cut from the crystal at rev-vdW-DF2's lattice (a = 3.833, c = 8.610 Å), and is 8.1 Å thick, with its lowest 57% of atoms held and Al outermost. In rev-vdW-DF2 it had the lowest surface energy of 23 endings of 9 low-index faces that aren't polar, each in its smallest cell, at chemical potentials midway between those of the film's equilibria with its two neighbouring solids. In rev-vdW-DF2's tests of this slab with Cl, CO and an adatom, a finer k-mesh than the energies' moved an energy of adsorption by up to 0.03 eV (1.9%), a wider cell (where the site was the same) by 0.007 eV (0.5%), and more held layers by 0.07 eV (4.5%), where the percentages are of those energies' mean size.", "method": "Plane-wave PAW DFT. rev-vdW-DF2 made the structures and vibrations, from starts that learned potentials proposed, and r²SCAN+rVV10, optB88-vdW and RPBE are single points on those structures. optB88-vdW is close kin to rev-vdW-DF2, so their agreement shows little, and RPBE has no dispersion, so it binds large fragments too weakly. A star marks what is adsorbed. Each fragment is alone in its cell on a clean face, where a film that grows is crowded and rough. Energies are electronic, with no zero-point energy unless they say so. The slab is Al66Ti18, with its lowest 48 atoms held, in a cell of 1.40 nm² by 25 Å, with a dipole correction. Its k-mesh is 2×2 shifted for structures and 3×3 shifted for energies, which are extrapolated from a Gaussian smearing of 0.2 eV. Each energy had a search for lower electronic states. rev-vdW-DF2's also tested for a magnet, and the other methods have spin only where it found one. Free molecules and solids were relaxed in rev-vdW-DF2 too, in cells and meshes of their own, and each method has one cutoff for them and the slab. Atoms count as bonded within 1.22 times the sum of their covalent radii plus 0.1 Å, and hollows of different stacking aren't told apart. Wavenumbers are with the slab held still, so by the reduced mass the stretch of a bond to one of its atoms is too low, by up to about half where that atom is much the lighter.", "search": "The learned potential PET-MAD relaxed 40 starts, which were made by docking it at random sites. It then tried 16 changes to the lowest. Another learned potential relaxed 96 more starts. DFT relaxed 5 of the proposed structures.", "known_errors": ["Against 9 binding energies of H, O and small molecules on Ru, Rh and Ir, derived from measurements, the mean absolute error was 0.33 eV (29% of the mean size) in rev-vdW-DF2, 0.49 (43%) in r²SCAN+rVV10, 0.33 (29%) in optB88-vdW and 0.29 (25%) in RPBE. In rev-vdW-DF2, all of them were too strong. RPBE's error is mostly that of NH₃ and two alkanes, which it binds too weakly or not at all. In rev-vdW-DF2, 7 differences between them of over 0.2 eV (0.61 on average) were 25% off, and 100% had the right sign. So rev-vdW-DF2 missed our pass mark (0.2 eV and 25%, with differences under 50% off and 85% right in sign). Trends between faces are barely tested. No measured case had a halogen, a precursor or a large ligand, or was on Mo or a compound.", "In all 26 whole reactions that were checked against tabulated enthalpies (of metal halides, carbonyls and RuO₄), all four methods put the way from the gaseous precursor to the film too far uphill, by a mean 1.6 to 1.9 eV a molecule (47% to 57% of the mean size). Their spread doesn't show this error, and how it's shared among the steps is unknown.", "A random 75 early fragments were searched again, about three times as hard and from another seed. In rev-vdW-DF2 that found a state over 0.1 eV lower (3% of a mean formation energy) in 6 of them, by at most 0.8 eV. The larger ones among them had had about 50 to 65 starts on PET-MAD, where later ones have 112."], "first_starts_that_became_something_else_on_PET-MAD": {"AlHI* + H*": 6, "AlH2* + I*": 2, "AlI* + 2 H*": 1}, "adsorption_energy_eV": {"reaction": "AlH2I(g) → AlH2I*", "rev-vdW-DF2": -2.06, "r²SCAN+rVV10": -2.28, "optB88-vdW": -1.99, "RPBE": -1.49, "range": "0.79 eV, 40% of their mean size (0.29 eV without RPBE)", "signs": "agree"}, "formation_energy_eV": {"reaction": "Al(solid) + HI(g) + 0.5 H2(g) → AlH2I*", "rev-vdW-DF2": -2.12, "r²SCAN+rVV10": -2.27, "optB88-vdW": -2.24, "RPBE": -1.61, "range": "0.66 eV, 32% of their mean size (0.15 eV without RPBE)", "signs": "agree"}, "desorption": {"about": "Whole, by detailed balance with an ideal gas, assuming that every collision sticks with no barrier, on 15 sites a nm². It may react sooner. The adsorbate's atoms vibrate harmonically on a rigid slab, with imaginary modes and those under 50 cm⁻¹ raised to that, which understates the entropy of what is loosely bound.", "°C": [200, 300, 400], "rev-vdW-DF2_zero_point_change_on_adsorbing_eV": 0.05, "free_energy_of_adsorption_at_10_Pa_eV": {"rev-vdW-DF2": [-0.72, -0.45, -0.18], "r²SCAN+rVV10": [-0.94, -0.67, -0.4], "optB88-vdW": [-0.65, -0.38, -0.11], "RPBE": [-0.15, 0.12, 0.39]}, "log10_rate_constant_per_s": {"rev-vdW-DF2": [-3.8, -0.2, 2.4], "r²SCAN+rVV10": [-6.2, -2.1, 0.8], "optB88-vdW": [-3.1, 0.4, 2.9], "RPBE": [2.2, 4.9, 6.7], "range": [8.4, 7.0, 5.9], "range_without_RPBE": [3.1, 2.5, 2.1]}}, "in_rev-vdW-DF2": {"bonded": "Al to 4 Al and 1 Ti; H to 1 Al (×2)", "bonds_to_the_slab_Å": {"Al1–Al(s)": [2.61, 2.64, 3.05, 3.14], "Al1–Ti(s)": [2.66], "H2–Al(s)": [1.81], "H3–Al(s)": [1.75]}, "own_bonds_Å": {"Al1–H2": 1.77, "Al1–H3": 1.79, "Al1–I4": 2.6}, "bader_charge_e": -1.22, "bader_charges_e": {"Al1": 1.14, "H2": -0.83, "H3": -0.85, "I4": -0.69}, "work_function_eV": {"clean": 4.3, "with_it": 4.54}, "d_band_centre_of_the_bonded_atoms_when_clean_eV": 1.23, "largest_move_of_a_slab_atom_Å": 0.12, "wavenumbers_cm-1": "13 27 90 196 206 353 499 649 976 1132 1226 1269", "poses_and_their_eV_above_it_on_the_structures_mesh": [["Al to 4 Al and 1 Ti; H to 1 Al (×2)", 0.0], ["Al to 4 Al and 1 Ti; H to 1 Al (×2)", 0.02]], "structure_Å": "Al1 0.00 0.00 1.30; H2 1.26 1.16 1.77; H3 -1.16 1.30 1.73; I4 -0.56 -1.75 3.14; Ti(s) 0.07 -0.34 -1.34; Al(s) 1.49 1.82 0.10; Al(s) -1.30 -2.45 0.03; Al(s) -1.36 1.87 0.08; Al(s) 1.44 -2.44 -0.05"}, "run_times": ["a search for a fragment's poses with the learned potential PET-MAD (88 atoms): 137 s on 16 vCPUs (AMD EPYC).", "relaxations with a learned potential, and not DFT (88 atoms): 12 s on one shared H100.", "rev-vdW-DF2 relaxation of a slab, 6 runs (84 to 88 atoms): 22 to 149 s each on 16 vCPUs (AMD EPYC, Intel Xeon).", "rev-vdW-DF2 single point on a slab, with a search for lower electronic states, 3 runs (84 to 88 atoms): 16 to 228 s each on 16 vCPUs (AMD EPYC).", "r²SCAN+rVV10 single point on a slab, with a search for lower electronic states, 2 runs (84 to 88 atoms): 87 to 120 s each on 16 vCPUs (AMD EPYC).", "optB88-vdW single point on a slab, with a search for lower electronic states, 2 runs (84 to 88 atoms): 23 to 81 s each on 16 vCPUs (AMD EPYC, Intel Xeon).", "RPBE single point on a slab, with a search for lower electronic states, 2 runs (84 to 88 atoms): 21 to 42 s each on 16 vCPUs (AMD EPYC).", "rev-vdW-DF2 force constants of an adsorbate by finite differences in the DFT code (88 atoms): 311 s on 16 vCPUs (Intel Xeon)."]}